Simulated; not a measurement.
{"formula": "Nb2Te3", "space_group": "C2/m", "property": "pair of antisites", "of": {"defect": "Nb and Te on each other's sites", "charge": 0}, "method": {"name": "r²SCAN+rVV10 supercell, relaxed in a fixed cell", "program": "dft", "known_error": "It wasn't checked against measurement; in seven tests a larger cell changed it by up to 0.34 eV, and may change it by more where the two atoms aren't neighbours or leave their sites."}, "notes": ["Two nearby atoms of unlike elements, from among Nb and Te, were exchanged in a supercell of 50 atoms that repeats every 10.5 Å, and all atoms were relaxed in the fixed cell.", "An element's sites are numbered in the order in which the structure lists them.", "The values leave out spin–orbit coupling."], "structure": {"cell": {"a": 15.151, "b": 3.696, "c": 10.544, "beta": 122.94}, "sites": [["Nb", "4i", 0.1684, 0, 0.3836], ["Nb", "4i", 0.2565, 0, 0.1267], ["Te", "4i", 0.09, 0, 0.8247], ["Te", "4i", 0.3727, 0, 0.4579], ["Te", "4i", 0.376, 0, 0.8478]], "relaxed_in": "r²SCAN+rVV10", "starting_structure": "a calculated one from the Materials Project"}, "values": {"energy_to_exchange_two_nearby_atoms_eV": 4.88}, "ground_state": {"method": "r²SCAN+rVV10", "program": "dft", "energy_above_hull_meV_per_atom": 19, "magnetic_order": "none"}, "notes_on_the_results": {"notes": ["The cheapest pair that stays exchanged is Nb1–Te3 (4.14 Å), whose exchange takes 4.88 eV.", "The mean distance to the atoms that were nearest to each site goes from 2.85 to 2.93 Å with Te on Nb1's site (2 Nb and 5 Te, which end at 2.77 to 3.15 Å) and from 2.84 to 2.80 Å with Nb on Te3's site (4 Nb). The distances that shorten by 0.4 Å or more, to under 3.6 Å, are 1 Nb–Nb from 3.70 to 3.10 Å, 1 Nb–Te from 3.36 to 2.89 Å, 2 Nb–Nb from 3.70 to 3.26 Å and 2 Nb–Te from 3.70 to 3.23 Å.", "A learned potential (PET-OMat) gave DFT its first guesses, and found no other low minimum by pushing the atoms around this pair, leaving aside any in which it goes back. Also relaxed: Nb1–Te2 (4.61 Å), 0.40 eV higher; Nb2–Te3 (4.21 Å), 0.42 eV higher; Nb2–Te2 (2.93 Å), 0.60 eV higher; Nb1–Te1 (3.29 Å), 0.78 eV higher; Nb1–Te2 (5.28 Å), 0.92 eV higher; Nb2–Te1 (4.63 Å), 1.23 eV higher. Part of that comparison is only on the relaxation's coarser k-points. Nb2–Te3 (2.85 Å), Nb1–Te2 (2.78 Å), Nb1–Te3 (2.83 Å), Nb2–Te1 (2.79 Å) and Nb1–Te2 (2.75 Å) don't count, since on relaxing one of the two atoms goes back to its own site."]}, "run_times": {"this_property": ["The learned potential PET-OMat, relaxations of a supercell with an antisite pair, 2 runs (50 atoms): 36 s (7 defect positions) and 39 s (5 defect positions) on 16 vCPUs.", "r²SCAN+rVV10 relaxation in a fixed cell, 15 runs (50 atoms, 16 k-points): from 58 s (6 steps) to 3.9 min (spin-polarised, 7 steps) on 16 vCPUs (AMD EPYC), summing to 34 min.", "r²SCAN+rVV10 single point, 26 runs: from 49 s (10 atoms, 600 k-points) to 2.8 min (50 atoms, 120 k-points) on 16 vCPUs (AMD EPYC), summing to 48 min.", "r²SCAN+rVV10 single point (10 atoms, 80 k-points): 14 s on 4 vCPUs (AMD EPYC).", "Together these used 22 vCPU-hours.", "Its runs, timed or not, include those on the perfect crystal."]}}